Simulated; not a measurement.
{"material": "amorphous SiO₂/largely crystalline HfO₂ with an oxide layer of 75% Ta and 25% Lu", "family": "dipole layers between amorphous silica and largely crystalline hafnia", "design": {"dopant": "Lu", "codopant": "Ta", "share": 75}, "added_cations_1e14_per_cm2": {"Lu": 1.81, "Ta": 5.44}, "method": "Learned potentials made this structure. NEP89 quenched the two films, and PET-MAD relaxed them, and then, with every mass set to 25 u, melted the middle of the stack at 5000 K, held it at 3200 K for 4.5 ps, cooled it to 1400 K in 9 ps and then to 100 K, and relaxed it. r²SCAN at 500 eV (PAW, Γ point, dipole correction) then relaxed it for up to 12 steps, towards 0.12 eV/Å. Atoms tagged 0 stayed where the potentials put them, and those tagged 2 moved as one body. The undoped stacks' and crystalline oxides' values were calculated beforehand in the DFT code, with the same PAW files. A threshold shift is the vacuum step of a blank, which is the same stack with a layer of HfO₂, less this stack's.", "check_against_measurements": "This method missed its check: for six elements, differences between mean shifts were 0.32 V off, where 0.25 was allowed and predicting no change gives 0.44. That supports a large change's direction, and not its size. The other quantities are unchecked. No measured shift was compared for Lu.", "limits": "There is no silicon channel, gate metal or fixed charge, and the layer was put at the interface by hand. The potentials have no explicit long-range electrostatics. PET-MAD's energies favour large dipoles more than r²SCAN's do, so it probably exaggerates differences between layers. The slab's free faces can set its gap. The melt's height is fixed by an assumed volume for each oxide, which the added thickness mostly repeats.", "note": "This is one small glass. Its step scatters from glass to glass by 0.6 to 1.2 V, depending on the layer, so only the mean of many is a prediction. A state's shares are as the DFT code divides it among the atoms, and another division would give other shares.", "zero_of_the_shifts": "The blank only adds HfO₂ to HfO₂, which should shift nothing, yet its vacuum step lies 0.26 ± 0.05 V from that of the stack with no layer, for an unknown cause. So the zero of these shifts is unsure by about that much, and those from the blank were mostly more negative than the measured ones.", "threshold_shift_of_all_cells_V": {"mean": 0.035, "standard_error": 0.078, "cells": 127, "mean_from_the_stack_with_no_layer": 0.296}, "r2SCAN": {"vacuum_step_hafnia_less_silica_eV": -1.495, "slab_gap_eV": 3.831, "highest_filled_state_shares": {"Si": 0.02, "O": 0.87, "Hf": 0.02, "Ta": 0.0, "Lu": 0.08}, "lowest_empty_state_shares": {"Si": 0.0, "O": 0.34, "Hf": 0.11, "Ta": 0.54, "Lu": 0.01}, "threshold_shift_V": -0.907, "largest_force_left_eV_per_angstrom": 0.085, "dopants": {"Lu": {"effective_coordination_number": 5.1, "oxygen_bond_angstrom": 2.184, "share_of_its_oxygens_on_Si": 0.36, "share_of_its_oxygens_on_Hf": 0.45}, "Ta": {"effective_coordination_number": 5.03, "oxygen_bond_angstrom": 1.944, "share_of_its_oxygens_on_Si": 0.23, "share_of_its_oxygens_on_Hf": 0.62}}, "Si_O_Si_bridges": 42, "oxygens_on_one_Si": 12, "O_O_bonds": 0}, "structure_from_the_learned_potentials": {"cell_angstrom": [10.5, 10.5, 30.0], "elements": "Si O O O O O Si Si Si O O Si O O O O Si O Si O O Si Si O O O Si O O Si O O Si Si O Si O Si O O Si Si Si O O O O O Si O O O O O O O O O Si O O O Si O Si O Si O O O Si O Hf Hf Hf O O O O O O O O O O O O Hf Hf Hf O O Hf Hf Hf O Hf Hf O Hf Hf O O O O O Hf O O O Hf Hf O Hf O O O Hf O Hf O O O O O O O O Hf O O O O O O Hf Hf Hf O Hf O O O O O O Ta O O Lu O O O Ta Ta Lu O O O O O O O O O Ta Ta O Ta O", "tags": "11100010111010010101100000010100011110001100100101010010101101101001010122221122211221111112112221212121112211112111221221111222221221212221112211111111111111111111111111", "positions_angstrom": [[9.602, 5.749, 11.485], [8.974, 5.254, 10.076], [5.43, 9.202, 10.495], [1.648, 9.165, 5.838], [3.771, 7.743, 5.46], [7.476, 1.032, 6.101], [2.786, 2.324, 12.561], [8.667, 5.42, 8.514], [9.281, 3.412, 16.728], [1.815, 9.139, 14.805], [8.06, 10.455, 19.005], [5.131, 8.196, 6.247], [0.7, 8.253, 12.694], [7.151, 5.95, 8.394], [3.136, 3.356, 7.404], [3.297, 5.242, 11.78], [9.757, 3.975, 6.492], [9.67, 2.014, 17.393], [4.71, 3.02, 7.376], [1.592, 3.314, 12.059], [1.972, 4.305, 9.598], [0.182, 9.459, 6.454], [2.316, 7.725, 6.156], [6.136, 0.165, 8.123], [9.752, 8.157, 6.117], [8.655, 4.036, 7.68], [6.038, 0.501, 6.564], [3.254, 9.055, 12.308], [9.465, 2.635, 5.687], [1.911, 4.644, 11.198], [4.958, 1.707, 6.438], [1.26, 6.576, 5.737], [10.224, 6.617, 6.302], [4.326, 8.324, 11.31], [3.576, 2.686, 13.988], [5.217, 2.535, 10.488], [7.853, 5.126, 19.018], [5.891, 5.716, 7.406], [1.317, 1.88, 8.705], [0.708, 3.971, 7.209], [6.309, 10.346, 9.727], [4.015, 6.091, 12.985], [0.189, 0.71, 8.864], [9.818, 6.382, 7.873], [9.033, 7.14, 12.012], [0.458, 9.828, 8.03], [9.933, 0.17, 5.738], [5.967, 1.133, 10.641], [9.016, 1.282, 6.455], [4.778, 5.194, 14.101], [6.062, 6.858, 6.231], [2.217, 0.894, 12.922], [9.345, 1.273, 8.075], [4.539, 5.926, 8.297], [3.866, 2.463, 11.322], [2.402, 7.455, 7.767], [9.038, 8.409, 14.436], [9.585, 5.311, 5.564], [2.144, 8.396, 13.381], [3.476, 7.63, 10.105], [4.741, 8.423, 7.818], [9.06, 9.743, 12.315], [8.931, 0.21, 11.093], [5.104, 2.772, 8.92], [9.592, 8.37, 12.968], [5.697, 9.625, 5.741], [1.774, 3.389, 8.274], [0.7, 5.692, 11.418], [5.662, 4.224, 6.806], [5.014, 7.138, 12.198], [3.788, 7.325, 8.574], [7.887, 10.11, 10.005], [4.465, 4.519, 24.1], [7.965, 9.772, 24.118], [6.215, 1.855, 23.003], [7.965, 0.74, 22.726], [9.856, 9.846, 20.514], [8.488, 1.674, 11.707], [6.217, 8.477, 24.487], [4.466, 3.266, 22.515], [7.969, 8.521, 22.533], [0.857, 7.536, 18.638], [1.988, 0.155, 16.621], [6.213, 5.666, 24.533], [6.212, 0.42, 24.539], [1.331, 2.086, 18.868], [7.346, 2.428, 18.772], [2.766, 6.401, 18.732], [1.07, 8.793, 20.425], [6.102, 6.072, 19.372], [6.368, 7.354, 20.861], [4.465, 0.739, 22.718], [6.667, 4.721, 15.358], [0.867, 3.398, 20.416], [4.465, 9.773, 24.115], [0.965, 0.74, 22.719], [0.965, 4.52, 24.105], [7.899, 3.522, 20.375], [4.467, 8.519, 22.532], [4.28, 8.913, 20.446], [7.964, 4.519, 24.104], [9.902, 9.508, 17.121], [2.715, 0.423, 24.536], [4.217, 5.037, 19.323], [6.097, 9.89, 20.33], [3.224, 2.219, 16.603], [2.717, 7.109, 23.012], [9.712, 3.227, 24.478], [9.642, 4.584, 20.674], [1.256, 10.058, 18.723], [4.549, 3.336, 20.432], [9.964, 0.664, 18.801], [9.718, 8.479, 24.489], [8.064, 8.81, 20.336], [1.914, 4.807, 14.626], [2.735, 7.348, 20.684], [7.966, 5.994, 22.72], [9.714, 1.858, 23.007], [2.292, 5.084, 17.076], [9.717, 7.11, 23.013], [2.717, 5.668, 24.533], [2.669, 9.929, 20.909], [9.696, 2.07, 20.527], [8.28, 7.59, 18.749], [2.718, 2.65, 20.94], [2.716, 3.228, 24.471], [0.96, 3.267, 22.521], [9.716, 0.422, 24.54], [2.715, 1.856, 23.002], [7.965, 3.267, 22.518], [6.18, 4.604, 20.782], [9.715, 5.668, 24.533], [0.967, 5.992, 22.719], [3.861, 9.994, 18.595], [0.966, 8.518, 22.531], [9.743, 6.056, 19.279], [0.965, 9.774, 24.114], [6.216, 7.11, 23.012], [6.214, 3.225, 24.472], [3.549, 4.027, 15.586], [6.177, 2.038, 20.895], [7.73, 3.473, 16.425], [4.466, 5.992, 22.714], [2.715, 8.48, 24.485], [10.0, 4.721, 17.575], [2.924, 7.935, 17.155], [7.707, 3.267, 12.247], [10.164, 3.769, 15.387], [4.464, 1.931, 18.933], [3.028, 0.621, 14.83], [2.878, 6.993, 13.725], [5.138, 4.626, 16.608], [6.278, 3.648, 11.093], [4.786, 8.951, 17.014], [2.773, 1.104, 18.147], [8.344, 7.958, 16.314], [1.326, 5.164, 19.602], [4.448, 9.655, 15.371], [6.922, 3.243, 13.852], [9.006, 4.574, 12.475], [5.947, 0.043, 17.395], [6.224, 7.868, 16.715], [10.37, 0.438, 10.394], [7.967, 6.066, 15.557], [9.76, 7.347, 20.891], [1.141, 8.846, 16.831], [6.319, 0.9, 19.016], [0.324, 7.128, 16.063], [0.739, 5.277, 15.958], [4.655, 7.548, 18.87]]}, "structure_after_r2SCAN": {"cell_angstrom": [10.5, 10.5, 30.0], "elements": "Si O O O O O Si Si Si O O Si O O O O Si O Si O O Si Si O O O Si O O Si O O Si Si O Si O Si O O Si Si Si O O O O O Si O O O O O O O O O Si O O O Si O Si O Si O O O Si O Hf Hf Hf O O O O O O O O O O O O Hf Hf Hf O O Hf Hf Hf O Hf Hf O Hf Hf O O O O O Hf O O O Hf Hf O Hf O O O Hf O Hf O O O O O O O O Hf O O O O O O Hf Hf Hf O Hf O O O O O O Ta O O Lu O O O Ta Ta Lu O O O O O O O O O Ta Ta O Ta O", "tags": "11100010111010010101100000010100011110001100100101010010101101101001010122221122211221111112112221212121112211112111221221111222221221212221112211111111111111111111111111", "positions_angstrom": [[9.647, 5.673, 11.493], [9.029, 5.226, 10.062], [5.57, 9.105, 10.45], [1.648, 9.165, 5.838], [3.771, 7.743, 5.46], [7.476, 1.032, 6.101], [2.832, 2.144, 12.522], [8.667, 5.42, 8.514], [9.714, 3.087, 16.587], [2.091, 8.921, 14.74], [8.542, 10.104, 18.873], [5.131, 8.196, 6.247], [0.896, 8.271, 12.54], [7.151, 5.95, 8.394], [3.136, 3.356, 7.404], [3.418, 5.055, 11.689], [9.757, 3.975, 6.492], [10.116, 1.676, 17.215], [4.71, 3.02, 7.376], [1.653, 3.177, 12.077], [1.952, 4.275, 9.608], [0.182, 9.459, 6.454], [2.316, 7.725, 6.156], [6.136, 0.165, 8.123], [9.752, 8.157, 6.117], [8.655, 4.036, 7.68], [6.038, 0.501, 6.564], [3.51, 9.002, 12.342], [9.465, 2.635, 5.687], [1.964, 4.513, 11.224], [4.958, 1.707, 6.438], [1.26, 6.576, 5.737], [10.224, 6.617, 6.302], [4.486, 8.229, 11.276], [3.825, 2.473, 13.829], [5.197, 2.446, 10.471], [8.319, 4.803, 18.896], [5.891, 5.716, 7.406], [1.317, 1.88, 8.705], [0.708, 3.971, 7.209], [6.384, 10.3, 9.7], [4.171, 5.915, 12.868], [0.189, 0.71, 8.864], [9.818, 6.382, 7.873], [9.176, 7.112, 11.978], [0.458, 9.828, 8.03], [9.933, 0.17, 5.738], [6.02, 1.077, 10.616], [9.016, 1.282, 6.455], [4.992, 5.072, 13.986], [6.062, 6.858, 6.231], [2.244, 0.743, 12.959], [9.345, 1.273, 8.075], [4.539, 5.926, 8.297], [3.8, 2.224, 11.189], [2.402, 7.455, 7.767], [9.392, 8.3, 14.405], [9.585, 5.311, 5.564], [2.328, 8.269, 13.269], [3.514, 7.628, 10.113], [4.741, 8.423, 7.818], [9.138, 9.682, 12.309], [8.99, 0.148, 11.083], [5.104, 2.772, 8.92], [9.8, 8.331, 12.896], [5.697, 9.625, 5.741], [1.774, 3.389, 8.274], [0.744, 5.536, 11.527], [5.662, 4.224, 6.806], [5.157, 6.974, 12.072], [3.788, 7.325, 8.574], [7.964, 10.061, 9.97], [4.959, 4.166, 23.945], [8.459, 9.419, 23.963], [6.709, 1.502, 22.848], [8.459, 0.387, 22.57], [10.35, 9.509, 20.355], [8.519, 1.611, 11.651], [6.711, 8.124, 24.332], [4.96, 2.913, 22.36], [8.463, 8.168, 22.377], [1.337, 7.211, 18.516], [2.48, -0.133, 16.517], [6.707, 5.313, 24.377], [6.706, 0.068, 24.384], [1.788, 1.773, 18.695], [7.851, 2.065, 18.632], [3.226, 6.058, 18.584], [1.566, 8.468, 20.286], [6.548, 5.706, 19.238], [6.84, 7.007, 20.704], [4.959, 0.386, 22.563], [7.13, 4.532, 15.335], [1.346, 3.054, 20.264], [4.958, 9.42, 23.96], [1.459, 0.387, 22.563], [1.459, 4.168, 23.95], [8.385, 3.177, 20.23], [4.961, 8.166, 22.376], [4.775, 8.563, 20.289], [8.458, 4.166, 23.948], [10.369, 9.244, 17.055], [3.209, 0.07, 24.381], [4.655, 4.683, 19.208], [6.59, 9.551, 20.203], [3.69, 1.955, 16.464], [3.211, 6.756, 22.857], [10.206, 2.874, 24.323], [10.123, 4.24, 20.523], [1.768, 9.747, 18.601], [5.026, 2.981, 20.284], [10.442, 0.325, 18.633], [10.212, 8.126, 24.333], [8.555, 8.473, 20.196], [2.285, 4.565, 14.488], [3.222, 7.009, 20.529], [8.46, 5.642, 22.565], [10.208, 1.505, 22.852], [2.687, 4.804, 16.915], [10.21, 6.757, 22.858], [3.211, 5.315, 24.378], [3.174, 9.581, 20.771], [10.178, 1.736, 20.397], [8.776, 7.277, 18.596], [3.202, 2.267, 20.771], [3.21, 2.874, 24.315], [1.454, 2.914, 22.366], [10.21, 0.069, 24.384], [3.209, 1.503, 22.846], [8.458, 2.914, 22.363], [6.651, 4.245, 20.635], [10.209, 5.314, 24.378], [1.461, 5.639, 22.564], [4.355, 9.668, 18.459], [1.459, 8.165, 22.376], [10.22, 5.716, 19.144], [1.459, 9.421, 23.959], [6.71, 6.757, 22.856], [6.708, 2.872, 24.317], [3.943, 3.813, 15.444], [6.663, 1.687, 20.741], [8.147, 3.212, 16.326], [4.96, 5.639, 22.559], [3.209, 8.127, 24.33], [10.466, 4.359, 17.459], [3.374, 7.642, 16.999], [7.698, 3.169, 12.213], [10.541, 3.476, 15.223], [4.976, 1.604, 18.763], [3.413, 0.382, 14.687], [2.98, 6.815, 13.522], [5.544, 4.441, 16.492], [6.191, 3.565, 11.162], [5.228, 8.643, 16.841], [3.264, 0.812, 18.013], [8.773, 7.719, 16.276], [1.801, 4.831, 19.469], [4.834, 9.372, 15.223], [7.032, 3.026, 13.863], [8.925, 4.549, 12.457], [6.455, -0.332, 17.246], [6.62, 7.506, 16.497], [10.423, 0.407, 10.395], [8.547, 5.785, 15.533], [10.229, 7.004, 20.745], [1.602, 8.556, 16.723], [6.809, 0.541, 18.876], [0.74, 6.864, 15.968], [1.093, 4.999, 15.807], [5.126, 7.194, 18.706]]}, "run_times": ["melt and quench of 2 cells with the learned potential PET-MAD, 64 runs (170 atoms): 3,289 to 6,056 s each on 4 vCPUs (AMD EPYC, Intel Xeon).", "r²SCAN relaxation, 127 runs (170 atoms): 133 to 1,243 s each on 16 vCPUs (AMD EPYC, Intel Xeon).", "HSE06 single point, 4 runs (170 atoms): 658 to 1,104 s each on 16 vCPUs (AMD EPYC, Intel Xeon)."]}